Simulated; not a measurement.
{"series": "Ag adatoms at steps of Ti", "what_changes": "the step", "about": "These values are gathered from the members' own records, and the series may have further members that aren't given here. A pair of members is compared in the methods that have both. The methods disagree on it if two put it in opposite orders, each by more than any stated margin, and it's otherwise too close to tell if one is within that margin. Signs are counted likewise. A percentage is null where the mean size is within the margin. Agreement between methods doesn't show that they're right.", "quantities": [{"quantity": "barrier for hopping along the step's foot, in eV", "methods_and_checks": ["Plane-wave PAW in the DFT code. Sites and paths were searched on a learned potential that was corrected to each member's first method, and were converged in every semilocal one, while any hybrid's values are single points. The steps lie only four to six rows apart, and wider terraces weren't tried. That, the slab's thinness and its k-mesh can each move a small value by a large part of itself. A barrier for hopping is the highest saddle on the lowest route that was found from the adatom's lowest site to a copy of it, less that site's energy. Against 5 measured barriers along steps, r²SCAN+rVV10's median error is 35% (0.27 eV), and against 10 measured Ehrlich–Schwoebel barriers it is 0.15 eV (120% of their mean size), with 0.68 eV the worst. PBEsol's are 39% and 136%, and RPBE's 30% and 98%. Always guessing the median measured value would err by 18% and 0.05 eV (44%), so both miss our marks. It was noticed afterwards that one measured descent probably counts from a trap at the step's brink. Counted so, r²SCAN+rVV10's median error falls to 0.10 eV (85%), which still misses. Real steps have kinks, at which descent can be easier."], "members": [{"member": "a B step (with a triangular microfacet) of Ti(0001)", "note": "Its own record lists a doubt.", "PBEsol": 0.192, "r²SCAN+rVV10": 0.335, "RPBE": 0.16}, {"member": "an A step (with a square microfacet) of Ti(0001)", "PBEsol": 0.224, "r²SCAN+rVV10": 0.208, "RPBE": 0.175}], "agreement": {"margin": 0.02, "all methods": {"on_each_member's_sign": {"agree": 2, "disagree": 0}, "on_each_pair's_order": {"agree": 0, "disagree": 1}}, "r²SCAN+rVV10 against PBEsol": {"on_each_member's_sign": {"agree": 2, "disagree": 0}, "on_each_pair's_order": {"agree": 0, "disagree": 1}, "mean_difference": 0.0635, "mean_absolute_difference_as_percent_of_the_mean_size": 38.2, "mean_absolute_difference_in_changes_between_members_as_percent_of_their_mean_size": 496.9}, "RPBE against PBEsol": {"on_each_member's_sign": {"agree": 2, "disagree": 0}, "on_each_pair's_order": {"agree": 0, "disagree": 0, "too_close_to_tell": 1}, "mean_difference": -0.0405, "mean_absolute_difference_as_percent_of_the_mean_size": 19.5, "mean_absolute_difference_in_changes_between_members_as_percent_of_their_mean_size": 53.1}}}, {"quantity": "Ehrlich–Schwoebel barrier, by a hop, in eV", "methods_and_checks": ["Plane-wave PAW in the DFT code. Sites and paths were searched on a learned potential that was corrected to each member's first method, and were converged in every semilocal one, while any hybrid's values are single points. The steps lie only four to six rows apart, and wider terraces weren't tried. That, the slab's thinness and its k-mesh can each move a small value by a large part of itself. An Ehrlich–Schwoebel barrier is the descent's saddle less that of the terrace's hop. Against 5 measured barriers along steps, r²SCAN+rVV10's median error is 35% (0.27 eV), and against 10 measured Ehrlich–Schwoebel barriers it is 0.15 eV (120% of their mean size), with 0.68 eV the worst. PBEsol's are 39% and 136%, and RPBE's 30% and 98%. Always guessing the median measured value would err by 18% and 0.05 eV (44%), so both miss our marks. It was noticed afterwards that one measured descent probably counts from a trap at the step's brink. Counted so, r²SCAN+rVV10's median error falls to 0.10 eV (85%), which still misses. Real steps have kinks, at which descent can be easier."], "members": [{"member": "a B step (with a triangular microfacet) of Ti(0001)", "note": "Its own record lists a doubt.", "PBEsol": 0.798, "r²SCAN+rVV10": 0.516, "RPBE": 0.5}, {"member": "an A step (with a square microfacet) of Ti(0001)", "PBEsol": 0.729, "r²SCAN+rVV10": 0.613, "RPBE": 0.469}], "agreement": {"margin": 0.02, "all methods": {"on_each_member's_sign": {"agree": 2, "disagree": 0}, "on_each_pair's_order": {"agree": 0, "disagree": 1}}, "r²SCAN+rVV10 against PBEsol": {"on_each_member's_sign": {"agree": 2, "disagree": 0}, "on_each_pair's_order": {"agree": 0, "disagree": 1}, "mean_difference": -0.199, "mean_absolute_difference_as_percent_of_the_mean_size": 26.1, "mean_absolute_difference_in_changes_between_members_as_percent_of_their_mean_size": 240.6}, "RPBE against PBEsol": {"on_each_member's_sign": {"agree": 2, "disagree": 0}, "on_each_pair's_order": {"agree": 1, "disagree": 0}, "mean_difference": -0.279, "mean_absolute_difference_as_percent_of_the_mean_size": 36.5, "mean_absolute_difference_in_changes_between_members_as_percent_of_their_mean_size": 55.1}}}, {"quantity": "Ehrlich–Schwoebel barrier, by exchange, in eV", "methods_and_checks": ["Plane-wave PAW in the DFT code. Sites and paths were searched on a learned potential that was corrected to each member's first method, and were converged in every semilocal one, while any hybrid's values are single points. The steps lie only four to six rows apart, and wider terraces weren't tried. That, the slab's thinness and its k-mesh can each move a small value by a large part of itself. An Ehrlich–Schwoebel barrier is the descent's saddle less that of the terrace's hop. Against 5 measured barriers along steps, r²SCAN+rVV10's median error is 35% (0.27 eV), and against 10 measured Ehrlich–Schwoebel barriers it is 0.15 eV (120% of their mean size), with 0.68 eV the worst. PBEsol's are 39% and 136%, and RPBE's 30% and 98%. Always guessing the median measured value would err by 18% and 0.05 eV (44%), so both miss our marks. It was noticed afterwards that one measured descent probably counts from a trap at the step's brink. Counted so, r²SCAN+rVV10's median error falls to 0.10 eV (85%), which still misses. Real steps have kinks, at which descent can be easier."], "members": [{"member": "a B step (with a triangular microfacet) of Ti(0001)", "note": "Its own record lists a doubt.", "PBEsol": 0.373, "r²SCAN+rVV10": 0.273, "RPBE": 0.444}, {"member": "an A step (with a square microfacet) of Ti(0001)", "PBEsol": 0.531, "r²SCAN+rVV10": 0.392, "RPBE": 0.699}], "agreement": {"margin": 0.02, "all methods": {"on_each_member's_sign": {"agree": 2, "disagree": 0}, "on_each_pair's_order": {"agree": 1, "disagree": 0}}, "r²SCAN+rVV10 against PBEsol": {"on_each_member's_sign": {"agree": 2, "disagree": 0}, "on_each_pair's_order": {"agree": 1, "disagree": 0}, "mean_difference": -0.119, "mean_absolute_difference_as_percent_of_the_mean_size": 26.4, "mean_absolute_difference_in_changes_between_members_as_percent_of_their_mean_size": 24.7}, "RPBE against PBEsol": {"on_each_member's_sign": {"agree": 2, "disagree": 0}, "on_each_pair's_order": {"agree": 1, "disagree": 0}, "mean_difference": 0.119, "mean_absolute_difference_as_percent_of_the_mean_size": 26.4, "mean_absolute_difference_in_changes_between_members_as_percent_of_their_mean_size": 61.4}}}, {"quantity": "energy at the step's foot, from the terrace, in eV", "methods_and_checks": ["Plane-wave PAW in the DFT code. Sites and paths were searched on a learned potential that was corrected to each member's first method, and were converged in every semilocal one, while any hybrid's values are single points. The steps lie only four to six rows apart, and wider terraces weren't tried. That, the slab's thinness and its k-mesh can each move a small value by a large part of itself. It is negative where the step's foot binds the adatom more strongly than the terrace does. It wasn't checked against measurements."], "members": [{"member": "a B step (with a triangular microfacet) of Ti(0001)", "note": "Its own record lists a doubt.", "PBEsol": -0.226, "r²SCAN+rVV10": -0.358, "RPBE": -0.173}, {"member": "an A step (with a square microfacet) of Ti(0001)", "PBEsol": -0.348, "r²SCAN+rVV10": -0.553, "RPBE": -0.322}], "agreement": {"margin": 0.02, "all methods": {"on_each_member's_sign": {"agree": 2, "disagree": 0}, "on_each_pair's_order": {"agree": 1, "disagree": 0}}, "r²SCAN+rVV10 against PBEsol": {"on_each_member's_sign": {"agree": 2, "disagree": 0}, "on_each_pair's_order": {"agree": 1, "disagree": 0}, "mean_difference": -0.169, "mean_absolute_difference_as_percent_of_the_mean_size": 58.7, "mean_absolute_difference_in_changes_between_members_as_percent_of_their_mean_size": 59.8}, "RPBE against PBEsol": {"on_each_member's_sign": {"agree": 2, "disagree": 0}, "on_each_pair's_order": {"agree": 1, "disagree": 0}, "mean_difference": 0.0395, "mean_absolute_difference_as_percent_of_the_mean_size": 13.8, "mean_absolute_difference_in_changes_between_members_as_percent_of_their_mean_size": 22.1}}}, {"quantity": "adsorption energy at the step's foot, in eV", "methods_and_checks": ["Plane-wave PAW in the DFT code. Sites and paths were searched on a learned potential that was corrected to each member's first method, and were converged in every semilocal one, while any hybrid's values are single points. The steps lie only four to six rows apart, and wider terraces weren't tried. That, the slab's thinness and its k-mesh can each move a small value by a large part of itself. An adsorption energy is from the clean slab and the free atom, and is negative where the atom binds. Against 26 measured adsorption energies of metal atoms, nearly all on metals, r²SCAN+rVV10's median error is 26% (0.53 eV; always guessing the measured median gives 15%), and it binds too strongly in 21. That misses our mark of 10%."], "members": [{"member": "a B step (with a triangular microfacet) of Ti(0001)", "note": "Its own record lists a doubt.", "PBEsol": -3.516, "r²SCAN+rVV10": -3.421, "RPBE": -2.603}, {"member": "an A step (with a square microfacet) of Ti(0001)", "PBEsol": -3.653, "r²SCAN+rVV10": -3.618, "RPBE": -2.77}], "agreement": {"margin": 0.02, "all methods": {"on_each_member's_sign": {"agree": 2, "disagree": 0}, "on_each_pair's_order": {"agree": 1, "disagree": 0}}, "r²SCAN+rVV10 against PBEsol": {"on_each_member's_sign": {"agree": 2, "disagree": 0}, "on_each_pair's_order": {"agree": 1, "disagree": 0}, "mean_difference": 0.065, "mean_absolute_difference_as_percent_of_the_mean_size": 1.8, "mean_absolute_difference_in_changes_between_members_as_percent_of_their_mean_size": 43.8}, "RPBE against PBEsol": {"on_each_member's_sign": {"agree": 2, "disagree": 0}, "on_each_pair's_order": {"agree": 1, "disagree": 0}, "mean_difference": 0.898, "mean_absolute_difference_as_percent_of_the_mean_size": 25.1, "mean_absolute_difference_in_changes_between_members_as_percent_of_their_mean_size": 21.9}}}]}